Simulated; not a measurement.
{"material": "amorphous Sn₅₄Ga₂₁Al₁₃In₁₂ oxide", "family": "amorphous oxide semiconductors", "design": {"base": "Sn", "second": "In", "second_percent": 12, "third": "Ga", "third_percent": 21, "fourth": "Al", "fourth_percent": 13}, "nominal_atomic_percent": {"Al": 4.69, "Ga": 7.58, "In": 4.33, "O": 63.9, "Sn": 19.49}, "method": "One cell of this glass, which learned potentials quenched from the melt and DFT then relaxed. One cell's values scatter about the glass's. Springs kept the hot anions from pairing. So fast a quench leaves more disorder than a real glass has, and the composition may really crystallise or unmix. VASP then calculated the cells in r²SCAN+rVV10 at one k-point, without spin. A cell counts as relaxed if no force is over 0.15 eV/Å. A learned potential proposes how the ions follow a strain or a field, and directions in which it slides are pinned. That can leave one cell's modulus a fifth too high. The moduli are Voigt's averages, an upper bound. Neighbours are counted within 1.32 times the cation's usual distance to its three nearest anions, and their means are over the cations. The mean bond length averages each kind of bond's median. The formation energy is from the elements' crystals and molecules, whose runs had their own cutoff and k-meshes, with no correction. The electrons' responses are plain r²SCAN's. ε∞ is from our DFT code, by perturbation theory on a 3×3×3 mesh, with the cells as VASP had relaxed them. The ions' part of κ is VASP's, with Born charges from a finite field at one k-point. The spectrum is VASP's, of independent electrons on a 3×3×3 mesh, with the empty bands raised by HSE06's shift. Tauc's line is fitted where α is 30,000 to 200,000 per cm, and no gap is given where it ends well below the cells' lowest transitions. The index is at 633 nm, from our DFT code's ε∞, with that spectrum's dispersion.", "check_against_measurements": {"summary": "Against measurements on dense films and bulk glasses of oxides and oxynitrides, this method's mean error, and its root-mean-square error in a change, were: density 1% low and 5% (45 cases); Young's modulus 18% low and 21% (29 cases); index 1% high and 3% (34 cases); dielectric constant κ 3% low and 37% (76 cases); Tauc gap 13% low and 23% (31 cases, and 1 with no value). Over amorphous materials of all sorts, they were 1% high and 2% for 50 bond lengths, and 1% high and 13% for 53 coordination numbers. No formation energy or thermal conductivity was compared. Those cases had ε∞ from VASP's finite field at one k-point, so the index and κ with our DFT code's ε∞ haven't been compared with measurements.", "properties": {"density": {"bar": "met", "least_change_taken_as_resolved": "12%"}, "Young's modulus": {"bar": "missed, with an error in a change of 21% (23% among films), against a bar of 11% and 64% for predicting no change", "least_change_taken_as_resolved": "26%"}, "refractive index": {"bar": "missed, with an error in a change of 4.1% among films, against a bar of 3.5% and 19% for predicting no change", "least_change_taken_as_resolved": "7%"}, "dielectric constant κ": {"bar": "missed, with an error in a change of 37% (45% among films), against a bar of 15% and 90% for predicting no change", "least_change_taken_as_resolved": "57%"}, "mean bond length": {"bar": "missed, with an error in a change of 2.7% among films, against a bar of 2% and 22% for predicting no change", "least_change_taken_as_resolved": "4%"}, "mean coordination number": {"bar": "missed, with an error in a change of 13% (15% among films), against a bar of 10% and 69% for predicting no change", "least_change_taken_as_resolved": "17%"}}}, "atoms_in_the_cell": {"Al": 5, "Ga": 7, "In": 4, "O": 62, "Sn": 19}, "density_g_per_cm3": 6.074, "youngs_modulus_gpa": 113.821, "mean_coordination": 5.4, "mean_bond_length_angstrom": 2.009, "formation_energy_ev_per_atom": -1.969, "static_dielectric_constant": 16.383, "refractive_index": 2.053, "bulk_modulus_gpa": 97.157, "shear_modulus_gpa": 43.618, "electronic_dielectric_constant": 4.044, "hse06_gap_between_levels_at_gamma_ev": 2.723, "failures": [], "structure_from_the_learned_potential": {"cubic_cell_side_angstrom": 10.604, "positions_angstrom": {"Al": [[4.553, 1.128, 1.265], [10.496, 9.841, 6.029], [7.672, 0.957, 1.924], [4.354, 1.817, 6.309], [6.507, 6.803, 4.122]], "Ga": [[1.694, 10.227, 0.37], [8.282, 4.723, 4.848], [1.495, 2.599, 9.559], [9.216, 5.855, 2.109], [3.593, 0.263, 9.03], [1.458, 5.19, 0.382], [1.755, 5.538, 7.58]], "In": [[10.215, 7.44, 9.802], [8.834, 3.397, 7.463], [3.52, 7.427, 9.549], [9.969, 2.636, 3.628]], "O": [[5.43, 2.421, 9.795], [3.195, 1.022, 0.124], [5.218, 6.896, 2.769], [10.548, 9.331, 10.452], [7.231, 2.048, 7.245], [5.552, 2.012, 4.933], [6.583, 4.807, 4.042], [1.386, 9.329, 5.166], [2.709, 9.333, 9.658], [7.8, 7.176, 10.405], [7.893, 4.772, 1.268], [0.626, 1.096, 10.306], [7.97, 0.468, 3.65], [6.576, 5.002, 7.079], [9.568, 4.745, 3.485], [8.953, 7.164, 8.112], [0.883, 3.387, 4.969], [9.473, 4.96, 6.306], [6.969, 10.044, 6.354], [0.868, 7.061, 6.606], [1.066, 1.638, 2.836], [5.256, 7.757, 0.32], [10.594, 0.798, 5.193], [1.229, 3.79, 7.816], [5.05, 10.244, 2.041], [8.481, 4.538, 9.132], [7.845, 7.057, 2.55], [7.686, 9.875, 1.326], [2.893, 7.447, 3.633], [5.302, 6.949, 5.517], [7.968, 6.587, 5.111], [2.31, 1.458, 8.177], [3.608, 8.288, 7.372], [10.105, 9.335, 2.674], [5.455, 10.46, 9.963], [1.923, 4.505, 2.408], [5.881, 5.306, 9.832], [8.332, 1.734, 9.872], [10.532, 9.677, 7.706], [2.878, 6.411, 0.769], [10.115, 1.796, 7.738], [4.349, 3.368, 7.183], [8.43, 2.792, 5.088], [5.009, 4.639, 1.687], [6.168, 7.944, 8.298], [3.769, 5.663, 8.287], [6.224, 1.944, 1.789], [0.249, 3.74, 10.571], [3.883, 2.2, 2.59], [2.299, 9.754, 2.104], [2.745, 3.822, 10.22], [8.949, 2.19, 1.834], [1.345, 6.333, 9.252], [2.846, 1.73, 5.398], [6.468, 8.653, 4.013], [4.793, 0.548, 7.523], [4.002, 4.33, 4.241], [4.08, 9.345, 5.065], [10.519, 6.28, 0.946], [2.8, 5.776, 5.973], [7.912, 10.059, 8.998], [9.313, 8.785, 5.254]], "Sn": [[4.424, 8.849, 3.144], [6.587, 1.09, 8.839], [5.512, 3.297, 3.171], [5.43, 8.811, 6.569], [2.399, 2.962, 3.69], [0.986, 10.329, 3.453], [7.239, 6.165, 8.577], [3.456, 5.77, 2.589], [4.452, 3.996, 9.234], [8.28, 9.031, 3.273], [9.531, 7.013, 6.238], [7.286, 1.135, 5.42], [9.827, 0.193, 9.172], [8.904, 3.414, 0.184], [2.606, 7.814, 5.663], [6.318, 6.118, 1.047], [1.176, 2.145, 6.568], [6.759, 8.954, 10.281], [4.7, 5.175, 6.284]]}}, "structure_relaxed_by_dft": {"cubic_cell_side_angstrom": 10.578, "positions_angstrom": {"Al": [[4.559, 1.132, 1.23], [10.468, 9.822, 6.036], [7.671, 0.959, 1.903], [4.334, 1.792, 6.282], [6.48, 6.806, 4.112]], "Ga": [[1.698, 10.208, 0.382], [8.256, 4.72, 4.841], [1.49, 2.592, 9.528], [9.194, 5.857, 2.11], [3.581, 0.242, 8.996], [1.452, 5.177, 0.393], [1.74, 5.524, 7.55]], "In": [[10.198, 7.431, 9.772], [8.821, 3.397, 7.447], [3.498, 7.398, 9.52], [9.951, 2.633, 3.621]], "O": [[5.398, 2.394, 9.774], [3.177, 1.015, 0.121], [5.191, 6.887, 2.77], [10.524, 9.31, 10.458], [7.219, 2.048, 7.232], [5.538, 1.998, 4.914], [6.556, 4.802, 4.03], [1.389, 9.322, 5.18], [2.694, 9.296, 9.637], [7.784, 7.153, 10.387], [7.86, 4.761, 1.281], [0.617, 1.105, 10.297], [7.957, 0.477, 3.631], [6.57, 4.976, 7.053], [9.557, 4.742, 3.483], [8.931, 7.147, 8.091], [0.89, 3.389, 4.956], [9.465, 4.961, 6.298], [6.977, 10.021, 6.34], [0.867, 7.051, 6.589], [1.069, 1.615, 2.827], [5.232, 7.739, 0.321], [10.549, 0.807, 5.208], [1.221, 3.77, 7.797], [5.059, 10.224, 2.015], [8.46, 4.533, 9.118], [7.817, 7.052, 2.548], [7.682, 9.851, 1.315], [2.858, 7.426, 3.632], [5.287, 6.936, 5.515], [7.942, 6.587, 5.097], [2.308, 1.438, 8.139], [3.599, 8.273, 7.358], [10.092, 9.312, 2.666], [5.435, 10.435, 9.938], [1.906, 4.487, 2.392], [5.871, 5.282, 9.809], [8.292, 1.721, 9.879], [10.5, 9.631, 7.713], [2.875, 6.406, 0.776], [10.085, 1.782, 7.737], [4.341, 3.341, 7.161], [8.409, 2.793, 5.071], [4.985, 4.628, 1.672], [6.157, 7.926, 8.272], [3.773, 5.646, 8.253], [6.226, 1.95, 1.767], [0.241, 3.734, 10.542], [3.88, 2.189, 2.564], [2.325, 9.708, 2.122], [2.742, 3.812, 10.203], [8.944, 2.192, 1.834], [1.349, 6.319, 9.229], [2.833, 1.706, 5.367], [6.444, 8.651, 4.006], [4.786, 0.512, 7.479], [3.99, 4.312, 4.226], [4.067, 9.336, 5.043], [10.499, 6.278, 0.943], [2.79, 5.75, 5.945], [7.897, 10.025, 8.977], [9.303, 8.771, 5.231]], "Sn": [[4.386, 8.847, 3.116], [6.578, 1.085, 8.817], [5.506, 3.289, 3.147], [5.417, 8.813, 6.552], [2.399, 2.947, 3.67], [0.997, 10.292, 3.458], [7.22, 6.149, 8.554], [3.436, 5.758, 2.594], [4.441, 3.984, 9.214], [8.259, 9.015, 3.265], [9.507, 7.007, 6.22], [7.277, 1.137, 5.405], [9.801, 0.19, 9.172], [8.878, 3.414, 0.192], [2.604, 7.793, 5.654], [6.295, 6.107, 1.048], [1.167, 2.131, 6.544], [6.741, 8.927, 10.259], [4.69, 5.151, 6.263]]}}, "run_times": ["r²SCAN response to a field in our DFT code, 4 runs (97 atoms): 24 to 33 s each on one H100."]}